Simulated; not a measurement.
{"formula": "Cu2TeS3", "space_group": "Cc", "property": "spin–orbit splittings at the band edges", "method": {"name": "r²SCAN with spin–orbit coupling", "program": "dft", "known_error": "In our tests on 11 semiconductors with no atom heavier than tellurium, r²SCAN's split-off energies were typically 5% under the measured ones (in Carrier and Wei, arXiv:cond-mat/0403409), while its gaps are usually too narrow, and its spin splittings have had only one test against measurement (Sakano et al., arXiv:1205.3005)."}, "notes": ["The bands, and so the gap, were made self-consistent with spin–orbit coupling, with no atom moved.", "Coordinates of k are in the reciprocal axes of the conventional cell.", "The remaining notes are on the crystal's structure and ground state.", "r²SCAN puts Cu's and Ag's filled d levels too high, so such a compound's gap is typically 0.6 to 1.1 eV too narrow, and can close."], "caution": "Some of these results are doubtful; see the notes after them.", "structure": {"cell": {"a": 6.412, "b": 10.98, "c": 7.232, "beta": 108.11}, "sites": [["Cu", "4a", 0, 0.0588, 0], ["Cu", "4a", 0.0409, 0.2603, 0.5118], ["Te", "4a", 0.0145, 0.3691, 0.975], ["S", "4a", 0.3651, 0.058, 0.04], ["S", "4a", 0.4012, 0.3977, 0.1589], ["S", "4a", 0.4087, 0.281, 0.6783]], "relaxed_in": "r²SCAN", "starting_structure": "a calculated one from the Alexandria database"}, "values": {"r²SCAN_gap_without_the_coupling_eV": 0.85, "r²SCAN_gap_with_the_coupling_eV": 0.77, "valence_top_at": "near k = (0, 0.04, 0)", "conduction_bottom_at": "near k = (0.74, 0.01, −0.36)", "valence_spin_splitting_meV": 7, "valence_spin_splitting_coefficient_α_eV_Å": 0.15, "conduction_spin_splitting_meV": 100}, "ground_state": {"method": "r²SCAN", "program": "dft", "energy_above_hull_meV_per_atom": 57, "magnetic_order": "none"}, "notes_on_the_results": {"notes": ["r²SCAN's gap with the coupling, 0.77 eV, is well under HSE06's with spin–orbit coupling, 1.47, which can make the spin splittings many times too large.", "Without the coupling, the valence edge at Γ has three levels within 137 meV. With it, the second pair of levels there lies 32 meV lower than the first, and the third 146 meV lower. The closest fit to one threefold level has a split-off energy of 37 meV. That doesn't count as a value, since unrelated levels can fit so small an energy by chance.", "Without the coupling, the conduction edge isn't a threefold level that lies clear of the other bands, so it gets no split-off energy.", "Spins at the valence edge: the band's two branches lie 7.0 meV apart. The edge lies 0.024 Å⁻¹ from Γ, where time reversal makes them meet, and 1.8 meV higher than the band there. Near Γ they part by 2αk, with a linear coefficient α of 0.15 eV Å along [0 1 0] and next to nothing across it. The spins keep mostly to one axis, roughly along [1 0 1]. Their component along it makes up 97% of their squared length, with each direction of k weighted by its splitting squared. Rashba's pattern makes up 41% of the spins' squared length, with the same weights.", "Spins at the conduction edge: the band's two branches lie 100 meV apart, with their spins along [0 1 0]. The edge is a valley away from the k-points at which time reversal makes them meet, so it has no linear coefficient. Of such points the band comes nearest to the edge at the zone-boundary point k = (0, 1, 0), 123 meV higher, near which its branches part by 2αk, with α of 0.24 eV Å roughly across [1 0 1] and next to nothing along it."]}, "run_times": {"this_property": ["r²SCAN+SOC single point with band energies (12 atoms, 63 k-points, with a search for the band edges over many further k-points): 81 s on 16 vCPUs (AMD EPYC)."]}}